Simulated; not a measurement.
{"formula": "Hf2VRu5B2", "space_group": "P4/mbm", "property": "orbital make-up of the electronic states", "method": {"name": "r²SCAN, with Löwdin's projections of the states", "program": "our DFT code", "known_error": "In our tests on 61 crystals, our DFT code and VASP agreed within 0.05 eV on a centre and 1 point on a share nine times in ten, but another choice of orbitals often changes a share by 10 to 60% of itself, and typically moves a centre by 0.1 eV, or by 0.3 for an early metal's d and 0.7 for a metal's p."}, "notes": ["Our DFT code projects the states on free atoms' orbitals, made orthogonal by Löwdin's method, and our own script averages over energy, so counts and shares are approximate.", "A shell's centre is the mean energy of the middle 80% of its filled states, over all its element's atoms, and its marks are the means around their 10% and 90% points. Its count includes its share of the bonds, so a formally empty shell has one too.", "Energies are from the Fermi level, and states are counted down to −12 eV, or −17 for Hf 5d, V 3d and B 2p. A shell may have gaps between its marks, so its centre is a mean and needn't be a level. Weight in a distant band can pull a mark far out, and the centre too.", "Densities of states are of both spins, and are converged to about 5%, except beside narrow peaks and in dips. Those at the Fermi level are averaged over about 0.1 eV, so beside a steep edge they take in its tail.", "The rest of the states lies in shells that aren't named, such as most elements' outer s, or in no orbital, as between the atoms. Most metals' empty p shells aren't projected on, so their neighbours' counts and shares take in part of that weight.", "These states are calculated without spin–orbit coupling, which would split Hf 5d."], "structure": {"cell": {"a": 9.287, "c": 3.045}, "sites": [["Hf", "4g", 0.1758, 0.6758, 0], ["V", "2a", 0, 0, 0], ["Ru", "2c", 0, 0.5, 0.5], ["Ru", "8j", 0.0694, 0.2131, 0.5], ["B", "4g", 0.3767, 0.8767, 0]], "relaxed_in": "r²SCAN", "starting_structure": "a calculated one from the Alexandria database"}, "values": {"filled_shells": {"Hf 5d": {"electrons_per_atom": 2.9, "centre_eV": -2.76, "lower_mark_eV": -5.7, "upper_mark_eV": -0.7}, "V 3d": {"electrons_per_atom": 3.7, "centre_eV": -2.32, "lower_mark_eV": -4.2, "upper_mark_eV": -0.8}, "Ru 4d": {"electrons_per_atom": 7.3, "centre_eV": -2.76, "lower_mark_eV": -5.3, "upper_mark_eV": -0.8}, "B 2p": {"electrons_per_atom": 2.5, "centre_eV": -4.17, "lower_mark_eV": -6.1, "upper_mark_eV": -1.2}}, "states_at_the_fermi_level_per_eV_per_atom": 0.32, "mean_states_per_eV_per_atom_in_ranges_from_the_fermi_level": {"−1.5 to 0 eV": 0.87, "−0.3 to 0 eV": 0.52, "0 to 0.3 eV": 0.21, "0 to 1.5 eV": 0.52}, "shares_at_the_fermi_level_percent": {"Ru 4d": 53, "Hf 5d": 14, "V 3d": 9, "B 2p": 7, "the rest": 17}, "states_at_the_fermi_level_per_eV_per_atom_of_its_element": {"Hf 5d": 0.22, "V 3d": 0.3, "Ru 4d": 0.34, "B 2p": 0.11}}, "ground_state": {"method": "r²SCAN", "program": "our DFT code", "energy_above_hull_meV_per_atom": 0, "magnetic_order": "none"}, "notes_on_the_results": {"notes": ["Within 1.5 eV of the Fermi level the density of states, per eV and atom and averaged over about 0.1 eV, is highest (1.51) at +1.40 eV. Within 1.5 eV of the Fermi level it is lowest (0.16) at +0.35 eV."]}, "run_times": {"this_property": ["Our DFT code, r²SCAN single point with density of states (20 atoms, 192 k-points, 1,078-point k-mesh for the density of states): 39 s on 16 vCPUs (AMD EPYC)."]}}